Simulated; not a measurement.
{"formula": "Ba2BiSbO6", "space_group": "R-3", "property": "point defect", "of": {"defect": "W on Sb's site"}, "method": {"name": "r²SCAN supercell at one k-point, searched from several starting structures in PBEsol, corrected for its size, and set against HSE06's band edges", "program": "VASP 6.6.1, with our DFT code for the band edges and the permittivity, and pydefect 0.10.1 for the correction"}, "notes": ["Charges from +1 to −3 were calculated, in a supercell of 60 atoms whose images lie 10.4 Å apart. There, at one mean-value k-point, away from Γ, VASP relaxed 16 defect structures with PBEsol, and then, with r²SCAN, the best at each charge that the defect held. A relaxation stops, often at its first step in the second functional, once it is predicted to gain under 4 meV more in the first or 8 meV in the second, and that gain is counted. One that runs out of steps may have up to 50 meV left. The size correction (after Kumagai and Oba) uses a static permittivity of 29 to 35 by axis.", "The band edges are HSE06's, by our DFT code, 2.9 eV apart. Aligned by the mean electrostatic potential, HSE06's valence-band top lies 0.41 eV below r²SCAN's, and its conduction-band bottom 0.14 eV above r²SCAN's, whose gap is 2.31 eV with the supercell's settings. These values leave out spin–orbit coupling, which narrows the ground state's gap by 0.27 eV. Unless it is said below, a deep level stays put while those edges move, so its depth changes by that edge's shift.", "Only the nearest neighbours are listed, so longer bonds may be left out.", "Spin–orbit coupling is left out, though it is strong in the 5d shell of W, so any level or spin that involves that shell is less sure.", "The remaining notes are on the crystal's structure and ground state.", "With spin–orbit coupling a gap in r²SCAN is usually too narrow, so it needn't be nearer the real one than the gap without."], "caution": "Some of these results are doubtful; see the notes after them.", "values": {"stable_charges": null, "transition_levels": null}, "structure": {"cell": {"a": 6.08, "c": 14.73}, "sites": [["Ba", "6c", 0, 0, 0.251], ["Bi", "3a", 0, 0, 0], ["Sb", "3b", 0, 0, 0.5], ["O", "18f", 0.027, 0.4679, 0.2448]], "relaxed_in": "r²SCAN", "starting_structure": "a measured one from the Crystallography Open Database"}, "ground_state": {"method": "r²SCAN", "program": "our DFT code", "energy_above_hull_meV_per_atom": 0, "magnetic_order": "none"}, "notes_on_the_results": {"notes": ["The defect's levels aren't settled, since at a charge of −3 the whole cell rearranged. Started from the same rearrangement, the perfect supercell gains nothing that matters in PBEsol, so the rearrangement is the defect's own, and reaches too far for this cell.", "The study goes on without counting those runs of the defect, so none of the numbers below is settled. That leaves no calculated state at a charge of −3, though one there may be stable. It may lie far lower, so any formation energy below may be far too high, and any charge beyond those that were calculated is a guess. As the Fermi level rises through the gap, the defect's charge goes from +1 to 0. (+1/0) lies 2.19 eV above the valence-band top and 0.67 eV below the conduction-band bottom: its electron traps itself on a single W (one with 6 O neighbours). That comes from the closed shell's own orbital, counted from the band edge, which avoids the self-interaction that spreads such a carrier. This level moves with that edge, so HSE06's shift is no part of its depth.", "At a charge of +1, it has 6 O at 1.94 Å, where Sb had 6 O at 2.00 Å. At a charge of 0 the defect has the trapped electron. 71% of its orbital is on one W. The W's 6 bonds to O, of 1.94 Å, change by between −0.02 and +0.08 Å.", "Formation energy, not settled: 0.85 eV with the Fermi level in mid-gap (−0.59 eV at the valence-band top and 1.61 eV at the conduction-band bottom), under the conditions of growth that favour the defect most, with chemical potentials, counted from the elements at 0 K, of −4.44 eV for W and −1.04 eV for Sb, in equilibrium with elemental Bi, solid BaBi₂O₄ (structure by analogy), solid Ba₃W₂O₉ from the Materials Project and solid Ba₂WO₅ from the Materials Project. Where the energy is below zero, the defect would form until it had moved the Fermi level.", "At a charge of 0 the defect can capture a hole from the valence-band top, which frees 2.19 eV. Its luminescence isn't settled, since its levels aren't, so these numbers are only for information. The atoms then move, by 1.7 amu^½ Å in mass-weighted distance, and give 0.83 eV to phonons, so the emission peaks at 1.36 eV. Of that relaxation, 0.35 eV is the correction for the cell's size, mostly for the ions' polarisation beyond it. The motion and its forces are only those within the cell. By the forces that set off that motion, the phonons' mean energy is 78 meV, and so the Huang–Rhys factor is 11. That makes the band 0.60 eV wide at half its height in the cold, and 0.63 eV at 300 K. The two states' parabolas cross 0.56 eV up, which is the classical barrier to capture without light. Any error in HSE06's gap passes into these energies.", "At a charge of −3 at least one starting structure didn't settle, or rearranged the whole cell, and is left out. Where W has a partly filled d or f shell, its levels are less sure, since r²SCAN misplaces such a shell.", "These further numbers aren't settled. A state at a charge of −3 isn't counted, since the whole cell rearranged. If it is counted, then by r²SCAN's own states, at +1, 0, −1, −2 and −3, without the trapped one, (+1/−3) lies 0.32 eV below the conduction-band bottom.", "The remaining notes are on the crystal's structure and ground state.", "Without spin–orbit coupling, a wide gap in r²SCAN of an oxide of Bi is typically within about 10% of the measured edge of absorption."], "on_the_method": {"known_error": "Twenty donors' levels were 0.15 eV from measured ones on average, but the seven deeper than 0.1 eV were 0.4 off and the worst 1.4; formation energies were 0.5 eV off for Schottky and Frenkel pairs, nearly all in halides, and a like calculation of neutral oxygen vacancies was 0.8 eV off."}}, "run_times": {"this_property": ["Our DFT code, r²SCAN single point (10 atoms, 4×4×4 k-mesh): 6 s on 4 vCPUs (AMD EPYC).", "Our DFT code, HSE06 single point with band energies (10 atoms, 4×4×4 k-mesh, bands at 2 k-points): 34 s on 16 vCPUs (AMD EPYC).", "Our DFT code, r²SCAN single point with band energies (10 atoms, 5×5×5 k-mesh, bands at 4 k-points): 9 s on 4 vCPUs (AMD EPYC).", "Our DFT code, r²SCAN DFPT Γ-point phonons, permittivity and Born charges with their ground state (10 atoms, 4×4×4 k-mesh, further k-points of its own for the field's response): 26 s on 16 vCPUs (AMD EPYC).", "pydefect, finite-size charge corrections, 21 runs: 2 to 3 s each on 4 vCPUs (AMD EPYC), summing to 48 s.", "Its runs, timed or not, include those on the perfect crystal, and any on an element, but not those behind its hull of competing phases."]}}